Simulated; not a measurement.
{"formula": "Cs3K2YF9", "space_group": "P-3m1", "property": "Bader charges", "method": {"name": "r²SCAN, with Bader's analysis of the density", "program": "our DFT code", "known_error": "In our tests on over 100 crystals, our DFT code's and VASP's mean charges of an element differed by 0.01 e in the median, and by about 0.3 e at most, in perchlorates, where our DFT code's match a calculation with all the electrons."}, "notes": ["Sites are numbered by element in the order of the structure's list, and are given only where an element's atoms differ by 0.05 e or more.", "A Bader charge is not an oxidation state: in a salt it's usually smaller, and in an alloy it also counts how the atoms share the space.", "Our own script averages the atoms' charges, and gives any maximum of the density on a bond between two like atoms of a non-metal or metalloid to those atoms.", "Electrons between the atoms, as in an electride, count as an atom's unless the density has a maximum there.", "The remaining notes are on the crystal's structure and ground state.", "r²SCAN can give a metal moments that are too large, or that the real one lacks, and can choose the wrong order."], "caution": "The crystal's structure or ground state is in some doubt; see the notes after the results.", "structure": {"cell": {"a": 6.682, "c": 8.518}, "sites": [["Cs", "1a", 0, 0, 0], ["Cs", "2d", "1/3", "2/3", 0.3181], ["K", "2d", "1/3", "2/3", 0.8059], ["Y", "1b", 0, 0, 0.5], ["F", "3e", 0.5, 0, 0], ["F", "6i", 0.1518, 0.8482, 0.6479]], "relaxed_in": "r²SCAN", "starting_structure": "a calculated one from the Alexandria database"}, "values": {"mean_charges_e": {"Cs": 0.93, "K": 0.88, "Y": 2.36, "F": -0.77}, "charges_of_unlike_sites_e": {"F1": -0.61, "F2": -0.84}, "mean_basin_volumes_Å3": {"Cs": 38.4, "K": 17.7, "Y": 12.1, "F": 18.5}}, "ground_state": {"method": "r²SCAN", "program": "our DFT code", "energy_above_hull_meV_per_atom": 64, "magnetic_order": "ferromagnetic", "kind_of_order_is_decided_in_this_method": false}, "notes_on_the_results": {"notes": ["The remaining notes are on the crystal's structure and ground state.", "The magnetic order is undecided, since the lowest states are too close to rank with confidence.", "The ground state's Fermi level lies less than 0.1 eV below a gap of about 7.1 eV, with 1 hole between them for every 15 atoms. The crystal's carriers and moments are those of holes in its anions' p bands. A functional without exact exchange spreads such holes too far, and so can a hybrid on the same symmetric structure. A real crystal would probably trap them, on single anions or in bonds between two, and not be a magnetic metal."]}, "run_times": {"this_property": ["Our DFT code, r²SCAN single point with Bader charges (15 atoms, 288 k-points, spin-polarised): 41 s on 16 vCPUs (Intel Xeon)."]}}